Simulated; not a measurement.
{"formula": "Ca2Pd3As5", "space_group": "Ibam", "property": "Bader charges", "method": {"name": "r²SCAN, with Bader's analysis of the density", "program": "our DFT code", "known_error": "In our tests on over 100 crystals, our DFT code's and VASP's mean charges of an element differed by 0.01 e in the median, and by about 0.3 e at most, in perchlorates, where our DFT code's match a calculation with all the electrons."}, "notes": ["Sites are numbered by element in the order of the structure's list, and are given only where an element's atoms differ by 0.05 e or more.", "A Bader charge is not an oxidation state: in a salt it's usually smaller, and in an alloy it also counts how the atoms share the space.", "Our own script averages the atoms' charges, and gives any maximum of the density on a bond between two like atoms of a non-metal or metalloid to those atoms.", "Electrons between the atoms, as in an electride, count as an atom's unless the density has a maximum there."], "structure": {"cell": {"a": 10.182, "b": 11.717, "c": 6.641}, "sites": [["Ca", "8j", 0.2258, 0.3747, 0], ["Pd", "4a", 0, 0, 0.25], ["Pd", "8j", 0.1055, 0.6444, 0], ["As", "4b", 0.5, 0, 0.25], ["As", "8g", 0, 0.221, 0.25], ["As", "8j", 0.1545, 0.108, 0]], "relaxed_in": "r²SCAN", "starting_structure": "a calculated one from the Alexandria database"}, "values": {"mean_charges_e": {"Ca": 1.47, "Pd": -0.37, "As": -0.36}, "charges_of_unlike_sites_e": {"Pd1": -0.25, "Pd2": -0.44, "As1": -0.49, "As2": -0.19, "As3": -0.47}, "mean_basin_volumes_Å3": {"Ca": 14.3, "Pd": 20.1, "As": 21.8}}, "ground_state": {"method": "r²SCAN", "program": "our DFT code", "energy_above_hull_meV_per_atom": 116, "magnetic_order": "none"}, "run_times": {"this_property": ["Our DFT code, r²SCAN single point with Bader charges (20 atoms, 256 k-points): 19 s on 16 vCPUs (AMD EPYC)."]}}